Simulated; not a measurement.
{"formula": "CoPt6Ga", "space_group": "P4/mmm", "property": "electric field gradients and quadrupole couplings", "method": {"name": "r²SCAN", "program": "dft", "known_error": "These runs use the DFT code's usual PAW data, as the ground state did."}, "notes": ["The gradients are for atoms at rest. Vzz is the tensor's principal value of largest size. A coupling is the size of eQVzz/h, for the isotope's tabulated quadrupole moment Q (Stone, IAEA, INDC(NDS)-0833, 2021). A site's number counts its element's sites in the structure's order.", "Spin–orbit coupling is left out, which can move the gradients at and beside Pt. In our tests it moved some heavy elements' by next to nothing, and Bi's in Bi₂Se₃ by over half.", "The gradients are those of the magnetic state, whose order, uneven filling of the orbitals or slight distortion can give a site a gradient or an asymmetry that the structure's symmetry forbids. Where it makes a site's atoms differ, the largest is given. An NQR line leaves out the hyperfine field of that order, which would split it.", "The remaining notes are on the crystal's structure and ground state.", "r²SCAN puts the magnetic metals Cr, Fe and Co too low in energy beside many of their compounds, so one that has been made can seem unstable, most of all where that element is among its competing phases.", "r²SCAN can give a metal moments that are too large, or that the real one lacks, and can choose the wrong order."], "caution": "Some of these results are doubtful; see the notes after them.", "values": {"sites": {"Co": {"Vzz_1e21_V_per_m2": -3.78, "asymmetry": 0.0, "isotope": "59Co", "quadrupole_coupling_size_MHz": 38.4, "highest_NQR_line_MHz": 8.24}, "Pt1": {"Vzz_1e21_V_per_m2": -7.85, "asymmetry": 0.0, "Vzz_axis": "along c"}, "Pt2": {"Vzz_1e21_V_per_m2": -12.6, "asymmetry": 0.0, "Vzz_axis": "along c"}, "Pt3": {"Vzz_1e21_V_per_m2": -8.81, "asymmetry": 0.11, "Vzz_axis": "at right angles to c"}, "Ga": {"Vzz_1e21_V_per_m2": 0.11, "asymmetry": 0.0, "isotope": "69Ga", "quadrupole_coupling_size_MHz": 0.437, "highest_NQR_line_MHz": 0.218}}}, "structure": {"cell": {"a": 3.886, "c": 7.807}, "sites": [["Co", "1a", 0, 0, 0], ["Pt", "1c", 0.5, 0.5, 0], ["Pt", "1d", 0.5, 0.5, 0.5], ["Pt", "4i", 0, 0.5, 0.2468], ["Ga", "1b", 0, 0, 0.5]], "relaxed_in": "r²SCAN", "starting_structure": "a calculated one from the Alexandria database"}, "ground_state": {"method": "r²SCAN", "program": "dft", "energy_above_hull_meV_per_atom": 23, "magnetic_order": "antiferromagnetic"}, "notes_on_the_results": {"notes": ["By Löwdin's projections in the DFT code, Pt1's d orbitals hold 8.97 electrons, and dxy + dx²−y² − (dxz + dyz)/2 − dz² is +0.07, with z along the axis of Vzz; Pt2's d orbitals hold 8.98 electrons, and dxy + dx²−y² − (dxz + dyz)/2 − dz² is +0.03, with z along the axis of Vzz; Pt3's d orbitals hold 8.97 electrons, and dxy + dx²−y² − (dxz + dyz)/2 − dz² is +0.07, with z along the axis of Vzz. These counts move charge from anions to cations, so they compare only between sites with like neighbours, and to about 0.03 electron. A positive imbalance makes Vzz more positive, but uneven p orbitals, which aren't counted, often outweigh it.", "The gradient at Pt1, Pt2 and Pt3 is what is left of large parts that cancel.", "At Co and Ga, a coarser mesh of k-points may change the gradient by up to a quarter, or by 0.04 × 10²¹ V/m² where it is small.", "We haven't compared a gradient at Pt1, Pt2 and Pt3 with measurement, so the known error doesn't cover it."]}, "run_times": {"this_property": ["r²SCAN single point with electric field gradients (16 atoms, 800 k-points, spin-polarised): 99 s on 16 vCPUs (Intel Xeon).", "r²SCAN single point with electric field gradients on a coarser k-mesh as a check (16 atoms, 392 k-points, spin-polarised): 2.6 min on 4 vCPUs (Intel Xeon).", "r²SCAN single point (16 atoms, 400 k-points, spin-polarised): 49 s on 16 vCPUs (AMD EPYC).", "Together these used 50 vCPU-minutes."]}}